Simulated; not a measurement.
{"formula": "ZrCu2Ga2", "space_group": "I4/mmm", "property": "optical response and colour of a metal", "method": {"name": "r²SCAN", "program": "dft", "known_error": "In our tests on 21 metals, its reflectance near 633 nm missed the measured one by 4 percentage points in the median, but by 19 to 28 in copper, TiN and AuAl₂, and in an earlier test by 38 in VN."}, "notes": ["The spectrum is that of independent particles, without local fields or spin–orbit coupling. The free electrons' damping isn't calculated, but taken as 0.1 eV. The transitions between bands are smeared by 0.1 eV, and their lifetimes, which would smooth peaks and dips, are left out.", "A reflectance is a flat surface's at normal incidence, and the colour is that of its mirror reflection in daylight. They and ε are means over polarisations. The film is free-standing and has that mean ε, and the sunlight is AM1.5G. The sphere is far smaller than the wavelength, and a value for a range is a mean over photon energy. The dip is the lowest clear local minimum from 390 to 750 nm, and its place is only rough.", "r²SCAN puts the filled d bands of Cu too high, so any transitions from them begin too low, in a true metal by some tenths of an eV.", "The lowest plasmon is taken as the first energy at which ε₁ rises through zero with an ε₂ under 2, or under 5 if that zero is sharp. The strongest peak of energy loss can lie far higher. Over 8 eV ε₁ often grazes zero, so the plasmon can be many eV wide, and another zero could have counted. Its energy hasn't been tested against measurement."], "values": {"unscreened_plasma_energy_of_free_electrons_eV": 5.59, "least_unscreened_plasma_energy_over_polarisations_eV": 5.24, "polarisation_of_plasmon_and_onset": "along c", "lowest_plasmon_eV": 15.56, "interband_onset_eV": null, "reflectance_percent": {"450 nm": 39, "550 nm": 48, "633 nm": 50, "650 nm": 50}, "permittivity_at_633_nm": {"ε1": -0.33, "ε2": 15}, "dip_in_reflectance": {"wavelength_nm": 460, "reflectance_percent": 39}, "interband_ε2": {"0.5 eV": 54, "0.75 eV": 31, "1 eV": 24, "1.25 eV": 16, "1.5 eV": 14, "2 eV": 14, "3 eV": 12, "5 eV": 10}, "plasmonic_quality_−ε1/ε2_at_633_nm": 0.02, "colour_CIELAB": {"L*": 74, "a*": 1, "b*": 8, "C*": 8}, "sunlight_absorbed_by_an_opaque_piece_percent": 43, "daylight_through_a_10_nm_film_percent": 33, "width_of_hyperbolic_range_eV": 0.0, "absorption_of_a_small_sphere_in_water_um2_per_um3": {"400 to 700 nm": 18, "700 to 1350 nm": 7.5}, "mean_interband_ε2_from_800_to_2500_nm": 25}, "structure": {"cell": {"a": 3.866, "c": 10.286}, "sites": [["Zr", "2a", 0, 0, 0], ["Cu", "4d", 0, 0.5, 0.25], ["Ga", "4e", 0, 0, 0.3852]], "relaxed_in": "r²SCAN", "starting_structure": "a calculated one from the Alexandria database"}, "ground_state": {"method": "r²SCAN", "program": "dft", "energy_above_hull_meV_per_atom": 45, "magnetic_order": "none"}, "notes_on_the_results": {"notes": ["The free electrons' plasma energy is 5.59 eV (5.2 across c and 6.2 along c). The plasmon is given for light polarised along c, where the crystal conducts best. That polarisation's ε₁ first rises through zero at 2.49 eV, but with an ε₂ of 9.0 that is too damped to count as a plasmon. The lowest zero that is sharp, or has little loss, is the plasmon at 15.56 eV.", "Up to 8 eV, the mean ε₂ of the transitions between bands has local peaks of 55 at 0.5 eV and 15 at 4.5 eV. For light polarised along c, the ε₂ of the transitions between bands is already over 1 at 0.3 eV, the lowest energy that is looked at, so no onset is given. A clear window, in which it stays under 1 just above the plasmon, is looked for only where the plasmon lies under 5 eV.", "At 633 nm, by axis, ε is 1.2 + 16i across c and −3.4 + 14i along c. Depending on the polarisation, it reflects 48% across c and 53% along c, a contrast of 5 points.", "The absorption of a small sphere of it in water has no strong, clear peak between 0.5 and 5 eV, but rises to 51 μm² per μm³ by 5 eV. The sphere's plasmon needs ε₁ near −3.5 and a small ε₂.", "From 1.70 eV to 2.49 eV, ε₁ is negative for one polarisation and positive for another, and that is the widest of several such stretches. But to count as hyperbolic it has to be larger in size than ε₂ in both, and no such range is 0.05 eV wide. Within that stretch it comes nearest at 1.84 eV, where ε is 1.7 + 15i across c and −3.4 + 14i along c."]}, "run_times": {"this_property": ["r²SCAN single point with independent-particle optics (5 atoms, 864 k-points, 68 bands, k·p interpolation between the k-points): 45 s on 4 vCPUs (AMD EPYC)."]}}